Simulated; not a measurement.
{"formula": "Y2Ni2Ag3", "space_group": "Cmmm", "property": "optical response and colour of a metal", "method": {"name": "r²SCAN", "program": "dft", "known_error": "In our tests on 21 metals, its reflectance near 633 nm missed the measured one by 4 percentage points in the median, but by 19 to 28 in copper, TiN and AuAl₂, and in an earlier test by 38 in VN."}, "notes": ["The spectrum is that of independent particles, without local fields or spin–orbit coupling. The free electrons' damping isn't calculated, but taken as 0.1 eV. The transitions between bands are smeared by 0.1 eV, and their lifetimes, which would smooth peaks and dips, are left out.", "A reflectance is a flat surface's at normal incidence, and the colour is that of its mirror reflection in daylight. They and ε are means over polarisations. The film is free-standing and has that mean ε, and the sunlight is AM1.5G. The sphere is far smaller than the wavelength, and a value for a range is a mean over photon energy. The dip is the lowest clear local minimum from 390 to 750 nm, and its place is only rough.", "r²SCAN puts the filled d bands of Ag too high, so any transitions from them begin too low, in a true metal by some tenths of an eV.", "The lowest plasmon is taken as the first energy at which ε₁ rises through zero with an ε₂ under 2, or under 5 if that zero is sharp. The strongest peak of energy loss can lie far higher. Over 8 eV ε₁ often grazes zero, so the plasmon can be many eV wide, and another zero could have counted. Its energy hasn't been tested against measurement."], "values": {"unscreened_plasma_energy_of_free_electrons_eV": 3.82, "least_unscreened_plasma_energy_over_polarisations_eV": 3.62, "polarisation_of_plasmon_and_onset": "none, as they are those of the mean ε", "lowest_plasmon_eV": 9.77, "interband_onset_eV": null, "reflectance_percent": {"450 nm": 57, "550 nm": 52, "633 nm": 57, "650 nm": 58}, "permittivity_at_633_nm": {"ε1": -4.2, "ε2": 18}, "dip_in_reflectance": {"wavelength_nm": 550, "reflectance_percent": 52}, "interband_ε2": {"0.5 eV": 52, "0.75 eV": 47, "1 eV": 36, "1.25 eV": 30, "1.5 eV": 24, "2 eV": 17, "3 eV": 12, "5 eV": 4.7}, "plasmonic_quality_−ε1/ε2_at_633_nm": 0.24, "colour_CIELAB": {"L*": 78, "a*": 3, "b*": -3, "C*": 4}, "sunlight_absorbed_by_an_opaque_piece_percent": 40, "daylight_through_a_10_nm_film_percent": 26, "width_of_hyperbolic_range_eV": 0.0, "absorption_of_a_small_sphere_in_water_um2_per_um3": {"400 to 700 nm": 17, "700 to 1350 nm": 5.2}, "mean_interband_ε2_from_800_to_2500_nm": 36}, "structure": {"cell": {"a": 3.77, "b": 19.295, "c": 3.631}, "sites": [["Y", "4i", 0, 0.164, 0], ["Ni", "4j", 0, 0.2864, 0.5], ["Ag", "2a", 0, 0, 0], ["Ag", "4j", 0, 0.4286, 0.5]], "relaxed_in": "r²SCAN", "starting_structure": "a calculated one from the Alexandria database"}, "ground_state": {"method": "r²SCAN", "program": "dft", "energy_above_hull_meV_per_atom": 40, "magnetic_order": "none"}, "notes_on_the_results": {"notes": ["The free electrons' plasma energy is 3.82 eV (3.9 along a, 3.6 along b and 3.9 along c). With the transitions between bands, the lowest plasmon lies at 9.77 eV, where the mean ε₁ rises through zero and ε₂, with the free electrons' part, is 1.4.", "The mean ε₂ of the transitions between bands is already over 1 at 0.3 eV, the lowest energy that is looked at, so no onset is given. A clear window, in which it stays under 1 just above the plasmon, is looked for only where the plasmon lies under 5 eV.", "At 633 nm, depending on the polarisation, it reflects 56% along a, 55% along b and 59% along c, a contrast of 3 points by the unrounded values.", "The absorption of a small sphere of it in water has no strong, clear peak between 0.5 and 5 eV, but rises to 100 μm² per μm³ by 5 eV. The sphere's plasmon needs ε₁ near −3.5 and a small ε₂.", "From 6.59 eV to 7.33 eV, ε₁ is negative for one polarisation and positive for another, and that is the widest of several such stretches. But to count as hyperbolic it has to be larger in size than ε₂ in both, and no such range is 0.05 eV wide. Within that stretch it comes nearest at 6.96 eV, where ε is −0.94 + 3.4i along a, 0.65 + 3.5i along b and −1.4 + 3.1i along c."]}, "run_times": {"this_property": ["r²SCAN single point with independent-particle optics (7 atoms, 480 k-points, 118 bands, k·p interpolation between the k-points): 2.0 min on 4 vCPUs (AMD EPYC)."]}}